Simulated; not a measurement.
{"formula": "Ag2PdCl4", "space_group": "Cmce", "property": "relaxed structure and formation energy", "method": {"name": "r²SCAN", "program": "dft", "known_error": "On oxides and halides in our tests, it missed measured formation enthalpies by 0.07 eV per atom and volumes by 1% on average. Its competing phases and elements may have used any of our builds. Put on one zero, their energies agreed within 0.13 meV per atom in nine of ten, but about one magnetic run in fifty ended in another state."}, "notes": ["A learned potential took the relaxation's first steps, and DFT finished it. No distortion of lower symmetry was looked for, except any that an order of spins or orbitals brings, so the crystal may be unstable against one.", "The hull is built from a list of measured and predicted phases of these elements, in the same method. Most of those were relaxed by a learned potential and then loosely by DFT, which in a few left the potential's cell as it was.", "In our tests the cohesive energies of 22 transition metals missed by 0.4 eV per atom on average, and a compound carries its elements' errors in proportion.", "A label such as Cl1 counts that element's sites, in the structure's order.", "The formation energy is relative to fcc Ag, fcc Pd (ferromagnetic in r²SCAN, unlike the real metal; the moments lower that metal by about 10 meV per Pd atom) and Cl₂ molecules.", "Our list of phases has no other structure of this formula, so none was compared.", "r²SCAN puts Cu's and Ag's filled d levels too high, so such a compound's gap is typically 1 to 2 eV too narrow, and can close."], "caution": "Some of these results are doubtful; see the notes after them.", "values": {"formation_energy_eV_per_atom": -0.652, "energy_above_hull_meV_per_atom": 2, "cohesive_energy_eV_per_atom": 2.8, "band_gap_eV": 1.14, "gap_is_direct": false, "least_direct_gap_eV": 1.27, "density_g_per_cm3": 4.66, "volume_Å3_per_atom": 23.62, "magnetic_order": "none", "dimensions_of_bonding": 3, "is_polar": false, "nearest_neighbours_Å": {"Pd–Cl": 2.32, "Ag–Cl": 2.63}, "neighbours": {"Ag": "6 Cl (2 at 2.63, 2 at 2.73 and 2 at 3.01 Å) [AgCl₆ octahedron, uneven bonds, angles 71 to 101°]", "Pd": "4 Cl at 2.32 Å [PdCl₄ square]", "Cl1": "1 Pd at 2.32 Å and 4 Ag (2 at 2.73 and 2 at 3.01 Å)", "Cl2": "1 Pd at 2.32 Å and 2 Ag at 2.63 Å"}, "shortest_distances_of_other_pairs_Å": {"Ag–Pd": 3.71}, "lowest_mixture_of_other_formulas": [{"formula": "AgCl", "space_group": "Fm-3m", "share_of_atoms": 0.571, "formation_energy_eV_per_atom": -0.642, "structure_is_from": "the Materials Project"}, {"formula": "PdCl2", "space_group": "R-3", "share_of_atoms": 0.429, "formation_energy_eV_per_atom": -0.67, "structure_is_from": "the Materials Project"}], "energy_above_that_mixture_meV_per_atom": 2}, "measured": ["Measured at an unlisted temperature: a = 10.088 Å, b = 8.051 Å and c = 8.078 Å (Schröder and Keller, Zeitschrift für anorganische und allgemeine Chemie, 1988; COD 1509778). The relaxed volume is 0.8% larger. In the measured cell, the relaxed fractional coordinates put every atom within 0.09 Å of its measured place.", "Measured: volume 23.43 Å³/atom (diffraction)."], "structure": {"cell": {"a": 10.109, "b": 8.076, "c": 8.1}, "sites": [["Ag", "8e", 0.25, 0.2247, 0.25], ["Pd", "4a", 0, 0, 0], ["Cl", "8d", 0.2295, 0, 0], ["Cl", "8f", 0, 0.1957, 0.7907]], "relaxed_in": "r²SCAN", "before_relaxation": {"source": "a measured one from the Crystallography Open Database", "space_group": "Cmce", "cell": {"a": 10.088, "b": 8.051, "c": 8.078}, "sites": [["Ag", "8e", 0.25, 0.2277, 0.25], ["Pd", "4a", 0, 0, 0], ["Cl", "8d", 0.2284, 0, 0], ["Cl", "8f", 0, 0.185, 0.794]]}}, "notes_on_the_results": {"notes": ["In a separate calculation of its elastic constants at 0 K, a strain lowered the structure's energy, so it came out mechanically unstable. These values are for it undistorted.", "Through its 6 Cl, Ag shares edges with 4 Ag and 2 Pd, and corners with 6 Ag (Ag–Cl–Ag 148 to 172°) and 2 Pd. Through its 4 Cl, Pd shares edges with 4 Ag, and corners with 4 Ag.", "The relaxed crystal is itself among the listed phases, one from the Materials Project, and the Materials Project or the COD lists a sample in its space group.", "No lower state came from starting with parallel or opposed spins.", "The band gap is indirect, from Γ to a point near k = (0, 0.53, 0.02). The least direct gap lies at the zone-boundary point k = (1, 0, 0). Here k is in the reciprocal axes of the conventional cell."]}, "run_times": {"relaxation_and_ground_state": ["r²SCAN single point, 4 runs (14 atoms): from 6 s (16 k-points, light settings) to 27 s (128 k-points) on 4 vCPUs (AMD EPYC), summing to 59 s.", "r²SCAN relaxation (14 atoms, 32 k-points, 6 steps): 23 s on 4 vCPUs (AMD EPYC).", "r²SCAN single point with band energies (14 atoms, 32 k-points, bands at 59 k-points): 10 s on 16 vCPUs (AMD EPYC).", "r²SCAN single point with band energies, 2 runs (14 atoms, 32 k-points): 14 s (bands at 20 k-points) and 19 s (bands at 32 k-points) on 4 vCPUs (AMD EPYC).", "Together these used 10 vCPU-minutes."]}}